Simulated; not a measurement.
{"formula": "Ca3Au4Si2", "space_group": "C2/m", "property": "orbital make-up of the electronic states", "method": {"name": "r²SCAN, with Löwdin's projections of the states", "program": "our DFT code", "known_error": "In our tests on 61 crystals, our DFT code and VASP agreed within 0.05 eV on a centre and 1 point on a share nine times in ten, but another choice of orbitals often changes a share by 10 to 60% of itself, and typically moves a centre by 0.1 eV, or by 0.3 for an early metal's d and 0.7 for a metal's p."}, "notes": ["Our DFT code projects the states on free atoms' orbitals, made orthogonal by Löwdin's method, and our own script averages over energy, so counts and shares are approximate.", "A shell's centre is the mean energy of the middle 80% of its filled states, over all its element's atoms, and its marks are the means around their 10% and 90% points. Its count includes its share of the bonds, so a formally empty shell has one too.", "Energies are from the Fermi level, and states are counted down to −12 eV, or −17 for Si 3p. A shell may have gaps between its marks, so its centre is a mean and needn't be a level. Weight in a distant band can pull a mark far out, and the centre too.", "Densities of states are of both spins, and are converged to about 5%, except beside narrow peaks and in dips. Those at the Fermi level are averaged over about 0.1 eV, so beside a steep edge they take in its tail.", "The rest of the states lies in shells that aren't named, such as most elements' outer s, or in no orbital, as between the atoms. Most metals' empty p shells aren't projected on, so their neighbours' counts and shares take in part of that weight.", "The empty d shell of Ca is projected on for the shares, and not for the counts.", "The d shell of Ca is wide enough to take in part of the neighbours' states, so its weight at the Fermi level can be too high.", "These states are calculated without spin–orbit coupling, which would split Au 5d."], "structure": {"cell": {"a": 11.042, "b": 4.365, "c": 8.614, "beta": 105.92}, "sites": [["Ca", "2a", 0, 0, 0], ["Ca", "4i", 0.3329, 0, 0.3341], ["Au", "4i", 0.0585, 0, 0.3763], ["Au", "4i", 0.2904, 0, 0.9276], ["Si", "4i", 0.3992, 0, 0.7174]], "relaxed_in": "r²SCAN", "starting_structure": "a calculated one from the Alexandria database"}, "values": {"filled_shells": {"Au 5d": {"electrons_per_atom": 9.7, "centre_eV": -4.95, "lower_mark_eV": -6.1, "upper_mark_eV": -3.6}, "Si 3p": {"electrons_per_atom": 3.6, "centre_eV": -2.72, "lower_mark_eV": -6.2, "upper_mark_eV": -0.4}}, "states_at_the_fermi_level_per_eV_per_atom": 0.41, "mean_states_per_eV_per_atom_in_ranges_from_the_fermi_level": {"−1.5 to 0 eV": 0.46, "−0.3 to 0 eV": 0.38, "0 to 0.3 eV": 0.43, "0 to 1.5 eV": 0.36}, "shares_at_the_fermi_level_percent": {"Si 3p": 43, "Ca 3d": 24, "Au 5d": 12, "the rest": 21}, "states_at_the_fermi_level_per_eV_per_atom_of_its_element": {"Ca 3d": 0.29, "Au 5d": 0.11, "Si 3p": 0.8}}, "ground_state": {"method": "r²SCAN", "program": "our DFT code", "energy_above_hull_meV_per_atom": 37, "magnetic_order": "none"}, "notes_on_the_results": {"notes": ["Within 1.5 eV of the Fermi level the density of states, per eV and atom and averaged over about 0.1 eV, is highest (0.56) at −0.70 eV. Within 1.5 eV of the Fermi level it is lowest (0.30) at the lower end of that range."]}, "run_times": {"this_property": ["Our DFT code, r²SCAN single point with density of states, 2 runs (9 atoms, 405 k-points, 2,048-point k-mesh for the density of states): 36 to 45 s each on 16 vCPUs (AMD EPYC).", "Of these, the runs added for the analysis of the shells (methods run: r²SCAN) used 9.6 vCPU-minutes.", "Of these, the runs added for the analysis of the Fermi level (methods run: r²SCAN) used 12 vCPU-minutes.", "A calculation may also rest on runs that weren't added for it."]}}